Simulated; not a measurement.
{"formula": "BaSr2O3", "space_group": "P-3m1", "property": "spin–orbit splittings at the band edges", "method": {"name": "r²SCAN with spin–orbit coupling", "program": "dft", "known_error": "In our tests on 11 semiconductors with no atom heavier than tellurium, r²SCAN's split-off energies were typically 5% under the measured ones (in Carrier and Wei, arXiv:cond-mat/0403409), while its gaps are usually too narrow, and its spin splittings have had only one test against measurement (Sakano et al., arXiv:1205.3005)."}, "notes": ["The bands, and so the gap, were made self-consistent with spin–orbit coupling, with no atom moved.", "The crystal has an inversion, which with time reversal keeps every level twofold, so no band's spins are split.", "The remaining notes are on the crystal's structure and ground state.", "The gap in r²SCAN is typically 20 to 30% too narrow, by our tests."], "values": {"r²SCAN_gap_without_the_coupling_eV": 3.18, "r²SCAN_gap_with_the_coupling_eV": 3.14, "valence_top_at": "M", "conduction_bottom_at": "M", "valence_split_off_energy_eV": 0.16, "valence_spin_splitting_meV": 0, "valence_spin_splitting_coefficient_α_eV_Å": 0, "conduction_spin_splitting_meV": 0, "conduction_spin_splitting_coefficient_α_eV_Å": 0}, "structure": {"cell": {"a": 3.731, "c": 9.197}, "sites": [["Ba", "1a", 0, 0, 0], ["Sr", "2d", "1/3", "2/3", 0.3404], ["O", "1b", 0, 0, 0.5], ["O", "2d", "1/3", "2/3", 0.8189]], "relaxed_in": "r²SCAN", "starting_structure": "a calculated one from the Open Quantum Materials Database"}, "ground_state": {"method": "r²SCAN", "program": "dft", "energy_above_hull_meV_per_atom": 20, "magnetic_order": "none"}, "notes_on_the_results": {"notes": ["Without the coupling, the valence edge at M has three levels within 89 meV. With it, the second pair of levels there lies 47 meV lower than the first, and the third 195 meV lower. That fits one threefold level which the crystal field has split, with a split-off energy of 158 meV, though the levels' orbitals weren't examined.", "Without the coupling, the conduction edge isn't a threefold level that lies clear of the other bands, so it gets no split-off energy."]}, "run_times": {"this_property": ["r²SCAN+SOC single point with band energies (6 atoms, 72 k-points, with a search for the band edges): 25 s on 16 vCPUs (AMD EPYC)."]}}